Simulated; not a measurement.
{"formula": "Ti5Ta2Co2Zn", "space_group": "P4/mbm", "property": "optical response and colour of a metal", "method": {"name": "r²SCAN", "program": "dft", "known_error": "In our tests on 21 metals, its reflectance near 633 nm missed the measured one by 4 percentage points in the median, but by 19 to 28 in copper, TiN and AuAl₂, and in an earlier test by 38 in VN."}, "notes": ["The spectrum is that of independent particles, without local fields or spin–orbit coupling. The free electrons' damping isn't calculated, but taken as 0.1 eV. The transitions between bands are smeared by 0.1 eV, and their lifetimes, which would smooth peaks and dips, are left out.", "A reflectance is a flat surface's at normal incidence, and the colour is that of its mirror reflection in daylight. They and ε are means over polarisations. The film is free-standing and has that mean ε, and the sunlight is AM1.5G. The sphere is far smaller than the wavelength, and a value for a range is a mean over photon energy.", "The lowest plasmon is taken as the first energy at which ε₁ rises through zero with an ε₂ under 2, or under 5 if that zero is sharp. The strongest peak of energy loss can lie far higher. Over 8 eV ε₁ often grazes zero, so the plasmon can be many eV wide, and another zero could have counted. Its energy hasn't been tested against measurement.", "The remaining notes are on the crystal's structure and ground state.", "r²SCAN puts the magnetic metals Cr, Fe and Co too low in energy beside many of their compounds, so one that has been made can seem unstable, most of all where that element is among its competing phases."], "values": {"unscreened_plasma_energy_of_free_electrons_eV": 3.02, "least_unscreened_plasma_energy_over_polarisations_eV": 1.5, "polarisation_of_plasmon_and_onset": "along c", "lowest_plasmon_eV": 16.57, "interband_onset_eV": null, "reflectance_percent": {"450 nm": 53, "550 nm": 54, "633 nm": 57, "650 nm": 57}, "permittivity_at_633_nm": {"ε1": 1.4, "ε2": 26}, "interband_ε2": {"0.5 eV": 77, "0.75 eV": 45, "1 eV": 37, "1.25 eV": 30, "1.5 eV": 30, "2 eV": 25, "3 eV": 20, "5 eV": 8.6}, "colour_CIELAB": {"L*": 79, "a*": 1, "b*": 1, "C*": 1}, "sunlight_absorbed_by_an_opaque_piece_percent": 41, "daylight_through_a_10_nm_film_percent": 19, "width_of_hyperbolic_range_eV": 0.0, "absorption_of_a_small_sphere_in_water_um2_per_um3": {"400 to 700 nm": 11, "700 to 1350 nm": 4.2}, "mean_interband_ε2_from_800_to_2500_nm": 41}, "structure": {"cell": {"a": 10.165, "c": 3.024}, "sites": [["Ti", "2c", 0, 0.5, 0.5], ["Ti", "8j", 0.063, 0.2065, 0.5], ["Ta", "4g", 0.175, 0.675, 0], ["Co", "4g", 0.3717, 0.8717, 0], ["Zn", "2a", 0, 0, 0]], "relaxed_in": "r²SCAN", "starting_structure": "a calculated one from the Alexandria database"}, "ground_state": {"method": "r²SCAN", "program": "dft", "energy_above_hull_meV_per_atom": 102, "magnetic_order": "none"}, "notes_on_the_results": {"notes": ["The free electrons' plasma energy is 3.02 eV (1.5 across c and 4.8 along c). The plasmon is given for light polarised along c, where the crystal conducts best. That polarisation's ε₁ first rises through zero at 1.44 eV, but with an ε₂ of 26 that is too damped to count as a plasmon. The lowest zero that is sharp, or has little loss, is the plasmon at 16.57 eV.", "For light polarised along c, the ε₂ of the transitions between bands is already over 1 at 0.3 eV, the lowest energy that is looked at, so no onset is given. A clear window, in which it stays under 1 just above the plasmon, is looked for only where the plasmon lies under 5 eV.", "At 633 nm, by axis, ε is 2.9 + 27i across c and −1.5 + 23i along c.", "The absorption of a small sphere of it in water has no strong, clear peak between 0.5 and 5 eV, but rises to 61 μm² per μm³ by 5 eV. The sphere's plasmon needs ε₁ near −3.5 and a small ε₂.", "From 0.3 eV, the lowest energy that is looked at, to 1.43 eV, ε₁ is negative for one polarisation and positive for another, and that is the widest of several such stretches. But to count as hyperbolic it has to be larger in size than ε₂ in both, and no such range is 0.05 eV wide. Within that stretch it comes nearest at 0.36 eV, where ε is 36 + 82i across c and −149 + 155i along c."]}, "run_times": {"this_property": ["r²SCAN single point with independent-particle optics (20 atoms, 180 k-points, 90-point k-mesh for the optics, 322 bands, k·p interpolation between the k-points): 7.6 min on 4 vCPUs (Intel Xeon)."]}}